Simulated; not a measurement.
{"formula": "Tl3Mg2NpSe6", "space_group": "C2/m", "property": "a calculation that gave no result", "of": {"calculation": "an absorption spectrum", "settings": {"gap": "HSE06", "wavelength": 589, "thickness": 500}}, "method": {"name": "an absorption spectrum, for the crystal as relaxed in r²SCAN+rVV10", "program": "dft"}, "notes": ["The remaining notes are on the crystal's structure and ground state.", "A partly filled 5f shell has several states in r²SCAN, and a calculation can end in one that is up to 0.1 eV per atom above the lowest, with another gap and another ranking of the magnetic orders.", "The ground state's moments on neptunium are the spins alone, without the orbital moments that spin–orbit coupling brings. The real moments on neptunium, and their order, may be quite different, or they may vanish.", "The ground state leaves out spin–orbit coupling, which may narrow or close its gap.", "r²SCAN+rVV10 can choose the wrong magnetic order, or give one to a crystal that really has none."], "caution": "The crystal's structure or ground state is in some doubt; see the notes after the results.", "structure": {"cell": {"a": 6.953, "b": 11.942, "c": 7.978, "beta": 107.17}, "sites": [["Tl", "2a", 0, 0, 0], ["Tl", "4g", 0, 0.3333, 0], ["Mg", "4h", 0, 0.164, 0.5], ["Np", "2d", 0, 0.5, 0.5], ["Se", "4i", 0.2341, 0, 0.7044], ["Se", "8j", 0.2315, 0.3335, 0.6992]], "relaxed_in": "r²SCAN+rVV10", "starting_structure": "a calculated one from the Alexandria database"}, "ground_state": {"method": "r²SCAN+rVV10", "program": "dft", "energy_above_hull_meV_per_atom": 53, "magnetic_order": "antiferromagnetic"}, "notes_on_the_results": {"notes": ["The electrons settled in another state when the spectrum was calculated.", "The remaining notes are on the crystal's structure and ground state.", "In r²SCAN+rVV10, a gap as narrow as this crystal's is often half the real one, or less."]}, "run_times": {"this_calculation": ["r²SCAN+rVV10 single point with independent-particle optics (24 atoms, 147 k-points, 1 k-point for the optics, 61 empty bands, spin-polarised): 4.9 min on 16 vCPUs (Intel Xeon)."]}}